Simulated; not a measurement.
{"formula": "Ti3Ir2Pd", "space_group": "P4/mmm", "property": "electric field gradients and quadrupole couplings", "method": {"name": "r²SCAN", "program": "our DFT code", "known_error": "These runs use our DFT code's usual PAW data, as the ground state did."}, "notes": ["The gradients are for atoms at rest. Vzz is the tensor's principal value of largest size. A coupling is the size of eQVzz/h, for the isotope's tabulated quadrupole moment Q (Stone, IAEA, INDC(NDS)-0833, 2021). A site's number counts its element's sites in the structure's order.", "Spin–orbit coupling is left out, which can move the gradients at and beside Ir. In our tests it moved some heavy elements' by next to nothing, and Bi's in Bi₂Se₃ by over half.", "The gradients are those of the magnetic state, whose order, uneven filling of the orbitals or slight distortion can give a site a gradient or an asymmetry that the structure's symmetry forbids. Where it makes a site's atoms differ, the largest is given. An NQR line leaves out the hyperfine field of that order, which would split it.", "The remaining notes are on the crystal's structure and ground state.", "r²SCAN can give a metal moments that are too large, or that the real one lacks, and can choose the wrong order."], "caution": "Some of these results are doubtful; see the notes after them.", "values": {"sites": {"Ti1": {"Vzz_1e21_V_per_m2": 0.71, "asymmetry": 0.0, "isotope": "49Ti", "quadrupole_coupling_size_MHz": 4.26, "highest_NQR_line_MHz": 0.913}, "Ti2": {"Vzz_1e21_V_per_m2": 0.23, "asymmetry": 0.0, "isotope": "49Ti", "quadrupole_coupling_size_MHz": 1.39, "highest_NQR_line_MHz": 0.298}, "Ir": {"Vzz_1e21_V_per_m2": 6.79, "asymmetry": 0.0, "Vzz_axis": "along c", "isotope": "191Ir", "quadrupole_coupling_size_MHz": 134, "highest_NQR_line_MHz": 67.0}, "Pd": {"Vzz_1e21_V_per_m2": 3.9, "asymmetry": 0.0, "isotope": "105Pd", "quadrupole_coupling_size_MHz": 62.2, "highest_NQR_line_MHz": 18.7}}}, "structure": {"cell": {"a": 2.912, "c": 10.711}, "sites": [["Ti", "1a", 0, 0, 0], ["Ti", "2g", 0, 0, 0.323], ["Ir", "2h", 0.5, 0.5, 0.1575], ["Pd", "1d", 0.5, 0.5, 0.5]], "relaxed_in": "r²SCAN", "starting_structure": "a calculated one from the Alexandria database"}, "ground_state": {"method": "r²SCAN", "program": "our DFT code", "energy_above_hull_meV_per_atom": 19, "magnetic_order": "ferromagnetic"}, "notes_on_the_results": {"notes": ["By Löwdin's projections in our DFT code, Ir's d orbitals hold 7.98 electrons, and dxy + dx²−y² − (dxz + dyz)/2 − dz² is −0.04, with z along the axis of Vzz. These counts move charge from anions to cations, so they compare only between sites with like neighbours, and to about 0.03 electron. A positive imbalance makes Vzz more positive, but uneven p orbitals, which aren't counted, often outweigh it.", "The gradient at Pd is what is left of large parts that cancel. In our repeats of gradients over 0.3 × 10²¹ V/m² that passed our other checks, our DFT code's and VASP's sizes differed by over a quarter at 3 of 36 sites of Pd.", "The gradient at Ir is less sure than the known error says.", "At Ti1, Ti2 and Pd, a coarser mesh of k-points may change the gradient by up to a quarter, or by 0.04 × 10²¹ V/m² where it is small."]}, "run_times": {"this_property": ["Our DFT code, r²SCAN single point with electric field gradients (6 atoms, 4,410 k-points, spin-polarised): 1.8 min on 4 vCPUs (Intel Xeon).", "Our DFT code, r²SCAN single point with electric field gradients on a coarser k-mesh as a check (6 atoms, 1,936 k-points, spin-polarised): 89 s on 4 vCPUs (Intel Xeon).", "Our DFT code, r²SCAN single point (6 atoms, 1,152 k-points, spin-polarised): 59 s on 4 vCPUs (AMD EPYC).", "Together these used 17 vCPU-minutes."]}}